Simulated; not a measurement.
{"defect": "interstitial H", "place": "2.7 Å into the amorphous Al₂O₃ from interface 2, ZnO(11-20) over amorphous Al₂O₃", "stack": "amorphous Al₂O₃ on ZnO(11-20)", "series": ["interstitial H in a stack of amorphous Al₂O₃ on ZnO(11-20), by its depth at interface 2, ZnO(11-20) over amorphous Al₂O₃"], "model": "The clean cell has 253 atoms and is 11.2 × 10.4 Å in the plane. It repeats 13 Å of ZnO and 12 Å of amorphous Al₂O₃, with no vacuum. The periodic stack has 13 Å of ZnO(11-20), at its own lattice, and 12 Å of amorphous Al₂O₃, with two abrupt interfaces and no hydrogen. The glass was melted and quenched between the crystal's faces, with springs to keep the crystal whole, on the learned potential NEP89, and then annealed on the learned potential PET-MAD, while a restraint kept the layers from polarising along the normal. This one was chosen from 8 that r²SCAN relaxed, by their energies, gaps, built-in fields and odd coordinations. r²SCAN aged it by keeping whichever of 210 local disturbances lowered it without ordering the glass further, and relaxed its atoms and its period. One that lowered it by 0.3 eV, at rough settings, wasn't kept. It is one model of many possible local structures. The disorder of so small a cell leaves a built-in field of about 0.7 V/nm in the film, in HSE06, which shifts its levels with depth.", "method": "Plane-wave PAW DFT in our DFT code, with waves that fade out about a cutoff of 510 eV and end at 561, the one k-point (¼, ¼, ¼) and 0.01 eV of Gaussian smearing. The meta-GGA r²SCAN and the screened hybrid HSE06 each relaxed all the atoms, at a fixed lattice. The learned potential PET-MAD, which knows no charge, relaxed 74 starts near this site and proposed 32 forms. Rough neutral single points, and then the relaxed states' orbitals, suggested which charges could be stable with the Fermi level between about -0.5 and 4.1 eV on HSE06's scale below. No charge past ±4 was tried, nor past ±2 in a cell that differs from the clean one only by an O atom or an added H. r²SCAN relaxed the likeliest forms, and some that were built by rule, with the charge +1, 0 or −1. In each charge that it held, it also relaxed any new form among the lowest two that another learned potential found from those forms and 32 or more distortions. That search had two rounds, whose starts and forms are counted together, repeats included. The second had more and other distortions, and handed up to twice as many forms to r²SCAN. HSE06 relaxed the lowest of them and further starts, with the charge +1, 0 or −1. Each charge's lowest state was then solved again, in every functional, with a free spin and a search for lower electronic states. A charge counts only if it stays at the defect. Its periodic images are removed by this study's own solution of Komsa and Pasquarello's model, with a Gaussian charge and a fitted dipole between layers of calculated permittivity, lined up at the far atoms. As a check, HSE06 relaxed each state again in a cell of twice the area, without that search. A layer's band edges are calculated apart, in the same functional on a k-mesh, and lined up by the potential at its inner atoms. They are the bulk material's, and lack a thin layer's confinement, though a monolayer's are those of the lone sheet. A crystal's have r²SCAN's shift from spin–orbit coupling, which nothing else has, and a glass's lie in the tails of its bands. No energy has vibrations or temperature.", "known_errors": "Against 10 measured levels of dangling bonds at Si and SiC under SiO₂, HSE06 was 0.58 eV off on average (28% of the gap). That failed our check, as it did no better between like cases than predicting no change. On Si its +1/0 levels were on average 0.31 eV too low (28%), and its 0/−1 levels 0.13 eV too high (12%). On SiC those of a C adatom over a second-layer C, which may not be the measured centre, were 2.01 eV too high (62%). Against 46 measured levels of main-group defects in bulk crystals, placed in the middle of such stacks' channels, HSE06 gave a value for 43, and was 0.13 eV off on average (7% of the gap). That missed our marks, but beat predicting no change between like cases. Against 24 measured levels of transition metals placed likewise, HSE06 was 0.18 eV off on average (13% of the gap). That passed our check. Against 9 measured levels in insulators, which are less surely assigned, HSE06 gave a value for 7, and was 0.54 eV off on average (8% of the insulator's calculated gap), mostly too low. That missed our marks, but beat predicting no change between like cases. Against 36 measured valence offsets at insulators, HSE06 was 0.73 eV off on average (36% of their size), mostly too low. That missed our marks, but beat predicting no change between like cases. HSE06's isotropic hyperfine couplings were a median of 22% from 9 measured ones. That missed our marks, but beat predicting no change between like cases. This stack's HSE06 barrier for holes from ZnO into amorphous Al₂O₃, as a mean over its interfaces, is 0.93 eV (85%) under the median of 2 laboratories' measurements. A 4×4 k-mesh moved r²SCAN's formation energies of seven defects by up to 0.03 eV (about 1%) in a stack on Si that is 12 Å wide, and a Si vacancy's by 0.18 eV (about 5%) in one of 11 Å. The search for forms had one round unless the method says two, and it can miss a lower one, above all in a glass. After one round, a harder search put some charge over 0.1 eV lower in r²SCAN in 18 of 70 random defects, by 0.55 eV on average (19% of those formation energies) and up to 1.3. After two, a third round did so in 8 of 50 others, by 0.47 eV on average (23% of those formation energies) and up to 1.0. A state with fewer than two unpaired electrons had our DFT code's light search for lower electronic states, and its standard one lowered none of 180 such states. In 139 defects, VASP's r²SCAN levels on the same structures differed by 0.02 eV on average (0.8% of the first layer's HSE06 gap).", "notes": ["The defect may have further levels in its own layer's wider gap, since a charge whose orbital lies in the bands of ZnO can't be kept on it here.", "At a level outside the gap of ZnO, one of the two charges would in time give its carrier to those bands. It stays at the defect here, since this thin cell's gap is wider or its own atoms hold it."], "conventions": "Edges, levels and orbitals count from each functional's own valence edge of ZnO, where that layer comes nearest to the defect. A formation energy has the Fermi level there, and exchanges atoms with H₂ molecules. Atoms keep their numbers in the clean stack. The near atoms' places count from the defect's centre, with z across the layers. Each is at its periodic image nearest that, so a bond may cross the cell's edge. An IAO charge is an atom's charge in our DFT code's intrinsic atomic orbitals. A distortion includes any shift of whole layers against each other, which so small a cell can exaggerate.", "band_edges_eV": {"HSE06": {"ZnO": {"valence": 0.0, "conduction": 2.52}, "amorphous Al₂O₃": {"valence": -0.43, "conduction": 5.01}}, "HISS": {"ZnO": {"valence": 0.0, "conduction": 3.44}, "amorphous Al₂O₃": {"valence": -0.52, "conduction": 5.99}}, "TASK": {"ZnO": {"valence": 0.0, "conduction": 2.21}, "amorphous Al₂O₃": {"valence": -0.62, "conduction": 5.5}}, "r²SCAN": {"ZnO": {"valence": 0.0, "conduction": 1.24}, "amorphous Al₂O₃": {"valence": -0.52, "conduction": 3.85}}, "G₀W₀ from HSE06, in the bulk crystal, on HSE06's scale, with no like correction to the defect's levels": {"known_error": "G₀W₀'s edges aren't shown to be better than the hybrids'. It has no vertex terms or vibrations, its gap of Si is 1.41 eV, or 26% over the 1.12 measured at room temperature, and a start from r²SCAN made seven crystals' gaps 6 to 15% narrower.", "ZnO": {"valence": -1.18, "conduction": 2.63}}}, "lowest held charges as the Fermi level rises through the gap of ZnO": {"HSE06": ["+1"], "HISS": ["+1"], "TASK": ["+1"], "r²SCAN": ["+1"]}, "charge_transition_levels": [{"charges": "+1/0", "eV": {"HSE06": 5.49, "HISS": 6.16, "TASK": 4.69, "r²SCAN": 4.29}, "against ZnO": {"over the conduction edge": ["HSE06", "HISS", "TASK", "r²SCAN"]}, "in_HSE06": {"both_charges_can_be_the_lowest": false, "mass_weighted_distortion_angstrom_root_u": 10.3, "note": "The two charges differ in their bonds, so the distortion and any relaxation energy include that rebonding, which may have a barrier.", "from the edges of ZnO, eV": {"over_valence": 5.49, "under_conduction": -2.96}, "from the edges of amorphous Al₂O₃, eV": {"over_valence": 5.92, "under_conduction": -0.48}, "eV in a cell of twice the area": 5.43}}, {"charges": "+1/−1", "eV": {"HSE06": 3.21, "HISS": 3.77, "TASK": 2.37, "r²SCAN": 2.24}, "against ZnO": {"over the conduction edge": ["HSE06", "HISS", "TASK", "r²SCAN"]}, "in_HSE06": {"both_charges_can_be_the_lowest": true, "mass_weighted_distortion_angstrom_root_u": 10.3, "note": "The two charges differ in their bonds, so the distortion and any relaxation energy include that rebonding, which may have a barrier.", "from the edges of ZnO, eV": {"over_valence": 3.21, "under_conduction": -0.69}, "from the edges of amorphous Al₂O₃, eV": {"over_valence": 3.64, "under_conduction": 1.8}, "eV in a cell of twice the area": 3.13}}, {"charges": "0/−1", "eV": {"HSE06": 0.94, "HISS": 1.38, "TASK": 0.04, "r²SCAN": 0.18}, "against ZnO": {"in the gap": ["HSE06", "HISS", "TASK", "r²SCAN"]}, "in_HSE06": {"both_charges_can_be_the_lowest": false, "mass_weighted_distortion_angstrom_root_u": 3.3, "note": "The two charges differ in their bonds, so the distortion and any relaxation energy include that rebonding, which may have a barrier.", "from the edges of ZnO, eV": {"over_valence": 0.94, "under_conduction": 1.58}, "from the edges of amorphous Al₂O₃, eV": {"over_valence": 1.37, "under_conduction": 4.07}, "at the fixed atoms of charge 0": {"vertical_level_eV": 2.49, "relaxation_energy_eV": 1.56}, "at the fixed atoms of charge −1": {"vertical_level_eV": 0.0, "relaxation_energy_eV": 0.94}, "eV in a cell of twice the area": 0.84}}], "U = E(q+1) + E(q−1) − 2E(q), in eV, by q": {"0": {"HSE06": -4.55, "HISS": -4.78, "TASK": -4.65, "r²SCAN": -4.11}}, "charge_states": [{"charge": "+1", "formation_energy_eV": {"HSE06": -3.17, "HISS": -3.69, "r²SCAN": -2.18}, "in_HSE06": {"net_spin_moment_mu_B": 0, "atoms": [{"atom": "H254", "bonds_angstrom": {"O126": 0.979}, "iao_charge": 0.38}, {"atom": "Al153", "bonds_angstrom": {"O197": 1.818, "O245": 1.836, "O226": 1.852, "O121": 1.888, "O190": 1.999}, "iao_charge": 1.22, "iao_charge_in_the_clean_stack": 1.19}, {"atom": "O231", "bonds_angstrom": {"Al162": 1.812, "Al141": 1.892, "Zn6": 2.013, "Al147": 2.201}, "bond_angles_degrees": [85.7, 93.9, 100.3, 110.1, 113.8, 151.7], "iao_charge": -0.99, "iao_charge_in_the_clean_stack": -0.98}, {"atom": "Al173", "bonds_angstrom": {"O210": 1.731, "O116": 1.748, "O181": 1.805, "O211": 1.807}, "bond_angles_degrees": [88.9, 98.7, 99.6, 113.4, 115.1, 141.3], "iao_charge": 1.37, "iao_charge_in_the_clean_stack": 1.34}, {"atom": "O201", "bonds_angstrom": {"Al174": 1.783, "Al141": 1.807, "Al138": 2.036}, "bond_angles_degrees": [93.7, 94.1, 138.8], "iao_charge": -0.93, "iao_charge_in_the_clean_stack": -0.91}], "new_bonds_angstrom": {"O126–H254": 0.98, "Al138–O201": 2.04, "Al141–O231": 1.89, "Al147–O216": 2.13, "Al162–O183": 2.01}, "broken_bonds_angstrom": {"Al153–O231": 2.99, "Al173–O201": 2.72}, "largest_move_of_a_host_atom_angstrom": {"within 5 Å": 0.77, "beyond": 0.27}, "included_correction_for_periodic_images_eV": 0.09, "near_atoms_angstrom": {"O202": [0.94, 1.22, 0.06], "Al163": [0.98, 0.01, -1.29], "Al137": [-0.63, 1.98, 0.36], "O225": [0.25, -1.5, 1.83], "O192": [-1.25, 1.07, 1.76], "Al169": [-1.34, -0.71, 1.88], "O249": [0.33, -1.63, -1.89], "O205": [-1.71, 1.64, -0.97], "O123": [0.31, 1.08, -2.53], "H254": [2.74, -0.44, 0.28], "O211": [2.69, -0.44, -1.34], "O126": [2.81, -0.03, 1.16], "O247": [-2.61, -1.52, 0.97], "Al147": [2.57, 1.81, 0.96], "Al144": [-1.45, 1.4, -2.72], "Zn3": [1.67, -0.47, 2.97], "O213": [0.77, -3.85, 0.04], "Al138": [-4.36, -1.13, 0.5], "Al173": [3.71, -1.79, -1.97], "O190": [2.7, 3.72, 1.05], "O116": [2.66, -2.37, -3.25], "Al141": [4.49, -0.32, 1.82], "O201": [4.84, -1.49, 0.48], "O231": [4.51, 1.56, 1.97], "O210": [4.89, -0.63, -2.46], "Zn6": [3.58, 2.26, 3.61], "Al162": [-4.91, 1.86, 2.09], "O181": [4.42, -3.37, -1.46], "Al174": [5.05, -3.25, 0.25], "O197": [4.3, -4.07, 1.63], "Al153": [4.38, 4.54, 1.76], "O245": [3.66, 4.26, 3.43], "O121": [-5.14, 3.81, 2.2], "O226": [5.11, 4.47, 0.06]}}, "change of HSE06's formation energy in a cell of twice the area, eV": 0.11, "higher_forms_without_the_electronic_search": {"r²SCAN": [{"eV_higher": 0.04, "net_spin_moment_mu_B": 0, "new_bonds_angstrom": {"O126–H254": 0.98, "Al141–O231": 1.93, "Al147–O216": 2.18}, "broken_bonds_angstrom": {"Al153–O231": 3.02}}, {"eV_higher": 0.22, "net_spin_moment_mu_B": 0, "new_bonds_angstrom": {"O126–H254": 1.01}, "broken_bonds_angstrom": {"Zn3–O126": 2.58}}, {"eV_higher": 0.36, "net_spin_moment_mu_B": 0, "new_bonds_angstrom": {"O126–H254": 1.0, "Al141–O231": 2.02, "Al147–O216": 2.07, "Al169–O202": 2.07}, "broken_bonds_angstrom": {"Al147–O202": 3.56, "Al153–O231": 3.06}}, {"eV_higher": 0.44, "net_spin_moment_mu_B": 0, "new_bonds_angstrom": {"Zn4–O190": 2.11, "Zn4–O216": 2.21, "Al141–O231": 1.88, "O225–H254": 0.99}, "broken_bonds_angstrom": {"Zn3–O225": 2.98, "Zn4–O228": 3.47, "Al147–O231": 2.58, "Al153–O190": 2.88, "Al153–O231": 3.13}}, {"eV_higher": 0.55, "net_spin_moment_mu_B": 0, "new_bonds_angstrom": {"Al141–O231": 1.76, "O201–H254": 1.0}, "broken_bonds_angstrom": {"Al141–O201": 2.89, "Al147–O231": 2.76, "Al153–O231": 2.93}}]}}, {"charge": "0", "formation_energy_eV": {"HSE06": 2.32, "HISS": 2.47, "r²SCAN": 2.11}, "in_HSE06": {"net_spin_moment_mu_B": 1, "atoms": [{"atom": "H254", "bonds_angstrom": {"Al163": 1.59}, "iao_charge": -0.25}, {"atom": "O126", "bonds_angstrom": {"Al147": 1.843, "Al141": 1.865}, "bond_angles_degrees": [103.7], "iao_charge": -0.58, "iao_charge_in_the_clean_stack": -1.01}, {"atom": "Zn3", "bonds_angstrom": {"O216": 1.956, "O225": 1.988, "O112": 2.077, "O208": 2.162}, "bond_angles_degrees": [93.3, 100.3, 101.2, 104.5, 121.0, 131.1], "iao_charge": 1.5, "iao_charge_in_the_clean_stack": 1.51}, {"atom": "Al153", "bonds_angstrom": {"O197": 1.777, "O190": 1.813, "O121": 1.837, "O245": 1.855, "O226": 1.972}, "iao_charge": 1.21, "iao_charge_in_the_clean_stack": 1.19}, {"atom": "O231", "bonds_angstrom": {"Al162": 1.809, "Al147": 1.958, "Al141": 2.001, "Zn6": 2.069}, "bond_angles_degrees": [92.9, 94.9, 105.4, 107.4, 117.4, 139.7], "iao_charge": -0.97, "iao_charge_in_the_clean_stack": -0.98}, {"atom": "Al163", "bonds_angstrom": {"H254": 1.59, "O211": 1.771, "O249": 1.788, "O123": 1.795}, "bond_angles_degrees": [103.0, 105.8, 105.9, 107.4, 108.5, 124.3], "iao_charge": 1.21, "iao_charge_in_the_clean_stack": 1.38}, {"atom": "O202", "bonds_angstrom": {"Al147": 1.788, "Al137": 1.792, "Al166": 1.835}, "bond_angles_degrees": [100.0, 100.3, 155.5], "iao_charge": -0.92, "iao_charge_in_the_clean_stack": -0.89}, {"atom": "Al166", "bonds_angstrom": {"O182": 1.831, "O202": 1.835, "O242": 1.889, "O125": 1.94, "O190": 1.984}, "iao_charge": 1.34, "iao_charge_in_the_clean_stack": 1.32}], "new_bonds_angstrom": {"Al141–O231": 2.0, "Al156–O190": 2.11, "Al163–H254": 1.59, "Al166–O202": 1.83}, "broken_bonds_angstrom": {"Zn3–O126": 2.41, "Al153–O231": 3.13, "Al163–O202": 2.99, "Al166–O213": 2.92}, "largest_move_of_a_host_atom_angstrom": {"within 5 Å": 1.04, "beyond": 0.78}, "hirshfeld_spins": {"O126": 0.67, "O211": 0.18}, "hyperfine_couplings_MHz": [{"atom": "O126", "isotope": "O-17", "isotropic": -65.1, "principal_values": [-295.8, 50.0, 50.6]}, {"atom": "O211", "isotope": "O-17", "isotropic": -50.6, "principal_values": [-117.9, -17.2, -16.7]}, {"atom": "O216", "isotope": "O-17", "isotropic": -12.7, "principal_values": [-28.3, -5.0, -4.8]}, {"atom": "Al141", "isotope": "Al-27", "isotropic": -21.6, "principal_values": [-22.9, -22.8, -19.1]}], "localised_orbitals": [{"eV": 1.89, "spin": "down", "filling": 0.0, "share_on_the_near_atoms": 0.84, "largest_shares": {"O126": 0.62, "O211": 0.17}}], "included_correction_for_periodic_images_eV": 0.0, "near_atoms_angstrom": {"H254": [0.0, 0.0, 0.0], "Al163": [0.88, -0.2, -1.31], "Al137": [-0.59, 1.99, 0.34], "Al169": [-1.25, -0.69, 1.89], "O192": [-1.21, 1.09, 1.77], "O202": [1.18, 2.27, 0.35], "O205": [-1.72, 1.68, -0.98], "O225": [0.27, -1.54, 2.1], "O249": [0.28, -1.7, -2.08], "O123": [0.37, 1.08, -2.45], "O126": [2.64, 0.1, 1.0], "O211": [2.65, -0.28, -1.31], "O247": [-2.49, -1.54, 0.95], "Al144": [-1.4, 1.41, -2.7], "Zn3": [1.62, -0.48, 3.1], "O213": [0.77, -3.45, 0.03], "Al147": [2.88, 1.91, 0.77], "O125": [-0.7, 3.79, 0.33], "O216": [1.82, 1.46, 3.32], "Al166": [1.21, 4.1, 0.38], "Al141": [4.31, -0.5, 1.58], "O190": [3.07, 3.76, 1.0], "O208": [3.69, -1.09, 3.17], "O231": [4.43, 1.48, 1.89], "O112": [0.85, -1.01, 4.95], "O242": [2.19, 4.54, -1.18], "O182": [0.66, 5.05, 1.85], "Zn6": [3.53, 2.22, 3.6], "Al162": [-5.01, 1.84, 2.01], "O197": [4.4, -4.04, 1.77], "O245": [3.65, 4.22, 3.47], "Al153": [4.44, 4.6, 1.83], "O121": [-5.17, 3.76, 2.17], "O226": [5.24, 4.79, 0.04]}}, "change of HSE06's formation energy in a cell of twice the area, eV": 0.05}, {"charge": "−1", "formation_energy_eV": {"HSE06": 3.26, "HISS": 3.85, "r²SCAN": 2.29}, "in_HSE06": {"net_spin_moment_mu_B": 0, "atoms": [{"atom": "H254", "bonds_angstrom": {"Al163": 1.594}, "iao_charge": -0.25}, {"atom": "Al153", "bonds_angstrom": {"O197": 1.788, "O190": 1.824, "O121": 1.851, "O245": 1.857, "O226": 1.944}, "iao_charge": 1.21, "iao_charge_in_the_clean_stack": 1.19}, {"atom": "O231", "bonds_angstrom": {"Al162": 1.777, "Al147": 1.996, "Al141": 2.027, "Zn6": 2.032}, "bond_angles_degrees": [87.8, 92.4, 106.5, 110.9, 114.4, 143.2], "iao_charge": -0.98, "iao_charge_in_the_clean_stack": -0.98}, {"atom": "Al163", "bonds_angstrom": {"H254": 1.594, "O211": 1.744, "O249": 1.808, "O123": 1.813}, "bond_angles_degrees": [101.3, 103.8, 104.6, 104.8, 105.6, 132.7], "iao_charge": 1.21, "iao_charge_in_the_clean_stack": 1.38}, {"atom": "O202", "bonds_angstrom": {"Al137": 1.781, "Al147": 1.802, "Al166": 1.826}, "bond_angles_degrees": [100.6, 101.2, 152.7], "iao_charge": -0.92, "iao_charge_in_the_clean_stack": -0.89}, {"atom": "Al166", "bonds_angstrom": {"O202": 1.826, "O182": 1.837, "O242": 1.898, "O190": 1.952, "O125": 1.957}, "iao_charge": 1.34, "iao_charge_in_the_clean_stack": 1.32}, {"atom": "O213", "bonds_angstrom": {"Al129": 1.699, "Al161": 1.738}, "bond_angles_degrees": [136.5], "iao_charge": -0.96, "iao_charge_in_the_clean_stack": -0.9}], "new_bonds_angstrom": {"Al141–O231": 2.03, "Al156–O190": 2.1, "Al163–H254": 1.59, "Al166–O202": 1.83}, "broken_bonds_angstrom": {"Al153–O231": 3.05, "Al163–O202": 2.95, "Al166–O213": 2.96}, "largest_move_of_a_host_atom_angstrom": {"within 5 Å": 1.0, "beyond": 0.74}, "localised_orbitals": [{"eV": 0.43, "spin": "both", "filling": 1.0, "share_on_the_near_atoms": 0.6, "largest_shares": {"O126": 0.43, "O216": 0.16, "O211": 0.08}}], "included_correction_for_periodic_images_eV": 0.13, "near_atoms_angstrom": {"H254": [-0.01, -0.02, -0.02], "Al163": [0.92, -0.21, -1.3], "Al137": [-0.6, 1.97, 0.33], "Al169": [-1.27, -0.7, 1.89], "O192": [-1.21, 1.08, 1.77], "O202": [1.16, 2.24, 0.32], "O205": [-1.72, 1.67, -0.99], "O225": [0.24, -1.56, 2.11], "O123": [0.36, 1.06, -2.46], "O249": [0.28, -1.71, -2.08], "O126": [2.62, 0.12, 1.17], "O211": [2.65, -0.3, -1.5], "O247": [-2.51, -1.54, 0.95], "Zn3": [1.64, -0.33, 2.88], "Al144": [-1.39, 1.39, -2.7], "Al147": [2.85, 1.82, 0.8], "O213": [0.77, -3.46, 0.03], "Al129": [-0.19, -3.27, -1.35], "Al161": [0.55, -3.34, 1.75], "O125": [-0.71, 3.77, 0.34], "Al166": [1.22, 4.06, 0.39], "Al141": [4.24, -0.46, 1.6], "O190": [3.04, 3.72, 1.0], "O231": [4.47, 1.53, 1.93], "O242": [2.19, 4.51, -1.19], "O182": [0.65, 5.03, 1.84], "Zn6": [3.53, 2.22, 3.59], "Al162": [-4.99, 1.83, 2.01], "O197": [4.4, -4.06, 1.74], "O245": [3.66, 4.24, 3.46], "Al153": [4.44, 4.58, 1.81], "O121": [-5.14, 3.77, 2.17], "O226": [5.23, 4.7, 0.04]}}, "change of HSE06's formation energy in a cell of twice the area, eV": -0.05, "higher_forms_without_the_electronic_search": {"HSE06": [{"eV_higher": 0.04, "net_spin_moment_mu_B": 0, "new_bonds_angstrom": {"Al163–H254": 1.7}}], "r²SCAN": [{"eV_higher": 1.22, "net_spin_moment_mu_B": 0, "new_bonds_angstrom": {"Al138–O201": 1.9, "Al162–O183": 1.96, "Al173–H254": 1.64}, "broken_bonds_angstrom": {"Al173–O201": 2.6}}, {"eV_higher": 1.31, "net_spin_moment_mu_B": 0, "new_bonds_angstrom": {"Al161–H254": 1.68}}, {"eV_higher": 1.39, "net_spin_moment_mu_B": 0, "new_bonds_angstrom": {"Zn3–H254": 1.65, "Al169–H254": 1.85}, "broken_bonds_angstrom": {"Zn3–O112": 2.6}}, {"eV_higher": 1.46, "net_spin_moment_mu_B": 0, "new_bonds_angstrom": {"Al141–H254": 1.68, "Al161–H254": 1.92, "Al162–O183": 1.86}, "broken_bonds_angstrom": {"O121–Al162": 2.32, "Al141–O183": 2.88}}]}}], "agreement_of_the_functionals": {"formation_energies_of_one_sign": "3 of 3"}, "run_times": ["r²SCAN relaxation in our DFT code, 2 runs (253 to 254 atoms): 73 to 127 s each on 16 vCPUs (AMD EPYC, Intel Xeon 6975P-C).", "search of the defect's forms with the learned potential PET-MAD, 2 runs (254 atoms): 334 to 464 s each on 16 vCPUs (Intel Xeon).", "r²SCAN single point with a search for lower states in our DFT code (253 atoms): 106 s on 16 vCPUs (AMD EPYC).", "r²SCAN rough single points on the proposed forms in our DFT code, 5 runs (254 atoms): 139 to 171 s each on 16 vCPUs (AMD EPYC 9755).", "r²SCAN relaxation in our DFT code, 30 runs (253 to 254 atoms): 10 to 18 s each on one H100.", "relaxations with a learned potential, and not DFT, 6 runs (254 atoms): 9 to 21 s each on one shared H100.", "r²SCAN single point with a search for lower states in our DFT code, 3 runs (254 atoms): 11 to 15 s each on one H100.", "HSE06 relaxation in our DFT code (253 atoms): 286 s on 16 vCPUs (AMD EPYC).", "HSE06 single point with a search for lower states in our DFT code (253 atoms): 45 s on one H200.", "HSE06 relaxation in our DFT code, 8 runs (254 to 507 atoms): 15 to 77 s each on one H100.", "HSE06 single point with a search for lower states in our DFT code, 5 runs (254 atoms): 34 to 81 s each on one H100.", "HISS single point with a search for lower states in our DFT code, 3 runs (254 atoms): 48 to 55 s each on one H100.", "HISS single point with a search for lower states in our DFT code (253 atoms): 56 s on one H200.", "TASK single point with a search for lower states in our DFT code, 3 runs (254 atoms): 12 to 14 s each on one H100.", "TASK single point with a search for lower states in our DFT code (253 atoms): 144 s on 16 vCPUs (AMD EPYC).", "HSE06 relaxation in our DFT code (506 atoms): 1,159 s on 60 vCPUs (Intel Xeon)."]}